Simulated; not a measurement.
{"formula": "Zn2I3Br", "space_group": "Pmm2", "property": "Bader charges", "method": {"name": "r²SCAN+rVV10, with Bader's analysis of the density", "program": "our DFT code", "known_error": "In our tests on over 100 crystals, our DFT code's and VASP's mean charges of an element differed by 0.01 e in the median, and by about 0.3 e at most, in perchlorates, where our DFT code's match a calculation with all the electrons."}, "notes": ["Sites are numbered by element in the order of the structure's list, and are given only where an element's atoms differ by 0.05 e or more.", "A Bader charge is not an oxidation state: in a salt it's usually smaller, and in an alloy it also counts how the atoms share the space.", "Our own script averages the atoms' charges, and gives any maximum of the density on a bond between two like atoms of a non-metal or metalloid to those atoms.", "The values leave out spin–orbit coupling.", "The remaining notes are on the crystal's structure and ground state.", "The gap of a halide in r²SCAN+rVV10 is typically 25 to 35% too narrow, by our tests.", "With spin–orbit coupling a gap in r²SCAN+rVV10 is usually too narrow, so it needn't be nearer the real one than the gap without."], "structure": {"cell": {"a": 4.05, "b": 4.123, "c": 12.13}, "sites": [["Zn", "1a", 0, 0, 0], ["Zn", "1d", 0.5, 0.5, 0.4823], ["I", "1b", 0, 0.5, 0.3473], ["I", "1b", 0, 0.5, 0.8684], ["I", "1c", 0.5, 0, 0.6154], ["Br", "1c", 0.5, 0, 0.1148]], "relaxed_in": "r²SCAN+rVV10", "starting_structure": "a calculated one from the Open Quantum Materials Database"}, "values": {"mean_charges_e": {"Zn": 0.87, "I": -0.4, "Br": -0.53}, "charges_of_unlike_sites_e": {"Zn1": 0.92, "Zn2": 0.81}, "mean_basin_volumes_Å3": {"Zn": 15.1, "I": 45.0, "Br": 37.3}}, "ground_state": {"method": "r²SCAN+rVV10", "program": "our DFT code", "energy_above_hull_meV_per_atom": 11, "magnetic_order": "none"}, "run_times": {"this_property": ["Our DFT code, r²SCAN+rVV10 single point with Bader charges (6 atoms, 196 k-points): 21 s on 4 vCPUs (Intel Xeon)."]}}